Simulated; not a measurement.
{"formula": "BiIn2GaS6", "space_group": "C2/c", "property": "band gap", "method": {"name": "HSE06, without phonons or spin–orbit coupling, but for the values that name the coupling", "program": "dft", "known_error": "In our tests on 56 compounds of Tl, Pb or Bi, HSE06 without spin–orbit coupling missed the measured gap by 0.5 eV on average, and was usually too wide."}, "notes": ["HSE06's band edges were sought on its k-mesh, at points where the ground state's bands lie at or near their edges, and where its own levels pointed to a narrower gap. So a place that symmetry doesn't fix is usually taken from those bands, and is only rough.", "The change that spin–orbit coupling makes to the gap is from HSE06 made self-consistent with it.", "In our tests on 16 gaps under 4 eV, HSE06 with the coupling was 0.2 eV narrower than measured on average, and it can be 1 eV narrower in an ionic crystal.", "Coordinates of k are in the reciprocal axes of the conventional cell."], "caution": "The crystal's structure or ground state is in some doubt; see the notes after the results.", "structure": {"cell": {"a": 12, "b": 13.015, "c": 6.919, "beta": 112.36}, "sites": [["Bi", "4e", 0, 0.0993, 0.25], ["In", "8f", 0.1201, 0.4141, 0.1547], ["Ga", "4e", 0, 0.8226, 0.25], ["S", "8f", 0.1197, 0.4108, 0.5166], ["S", "8f", 0.1295, 0.2307, 0.0681], ["S", "8f", 0.1307, 0.0661, 0.6771]], "relaxed_in": "r²SCAN+rVV10", "starting_structure": "a calculated one from the Alexandria database"}, "values": {"band_gap_eV": 2.2, "gap_type": "indirect", "valence_top_at": "near k = (1.05, 0, −0.44)", "conduction_bottom_at": "Γ", "least_direct_gap_eV": 2.31, "least_direct_gap_at": "Γ", "band_gap_with_spin_orbit_eV": 1.89, "least_direct_gap_with_spin_orbit_eV": 2.0}, "ground_state": {"method": "r²SCAN+rVV10", "program": "dft", "energy_above_hull_meV_per_atom": 92, "band_gap_eV": 1.7, "band_gap_with_spin_orbit_eV": 1.44, "magnetic_order": "none"}, "notes_on_the_results": {"notes": ["The remaining notes are on the crystal's structure and ground state.", "The crystal lies 92 meV per atom above another structure of this formula, one from the Materials Project in space group P2_1/m."]}, "run_times": {"this_property": ["HSE06 single point with band energies (20 atoms, 24 k-points, bands at 6 k-points): 27 s on 32 vCPUs (AMD EPYC).", "HSE06 single point with band energies (20 atoms, 12 k-points, bands at 2 k-points): 17 s on 16 vCPUs (AMD EPYC).", "HSE06+SOC single point with band energies (20 atoms, 12 k-points, bands at 2 k-points): 85 s on 32 vCPUs (AMD EPYC).", "Together these used 64 vCPU-minutes."]}}